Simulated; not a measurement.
{"formula": "RuSb2", "space_group": "Pnnm", "property": "self-trapping of a carrier as a small polaron", "of": {"carrier": "hole"}, "method": {"name": "r²SCAN supercell at one k-point, searched from several distortions in PBEsol, with the carrier's self-interaction avoided by taking its energy from an orbital of the distorted, neutral cell and its forces from a run with a twentieth of it", "program": "VASP 6.6.1, with our DFT code for the permittivities", "known_error": "In 34 cases in oxides and halides, of which only three were free holes, it agreed with measurement on whether a carrier traps itself."}, "notes": ["The values leave out spin–orbit coupling."], "caution": "Some of these results are doubtful; see the notes after them.", "values": {"trapping_energy_eV": 0.0}, "structure": {"cell": {"a": 5.979, "b": 6.714, "c": 3.214}, "sites": [["Ru", "2a", 0, 0, 0], ["Sb", "4g", 0.1825, 0.3588, 0]], "relaxed_in": "r²SCAN", "starting_structure": "a measured one from the Crystallography Open Database"}, "ground_state": {"method": "r²SCAN", "program": "our DFT code", "energy_above_hull_meV_per_atom": 0, "magnetic_order": "none"}, "notes_on_the_results": {"notes": ["The supercell has 48 atoms, and its images lie 11.1 Å apart. In that cell, at one mean-value k-point, away from Γ, VASP relaxed four starting distortions with PBEsol, in which none bound the hole, and then the likeliest of them with r²SCAN. In r²SCAN, at that k-point, the undistorted cell's highest filled orbital is 68% on Sb and 32% on Ru, counting only what lies within spheres about the atoms.", "No self-trapped hole was found. From the likeliest starting structure it spread too far to count as localised in both functionals, even when the forces that it exerts on the atoms were artificially increased. So the trapping energy is given as 0. A large polaron, wider than the cell, isn't ruled out.", "A starting distortion around a single atom was calculated for Sb and Ru. Much of the valence-band top lies on Ru.", "The remaining notes are on the crystal's structure and ground state.", "In r²SCAN, a gap as narrow as this crystal's is often half the real one, or less."]}, "run_times": {"this_property": ["Our DFT code, r²SCAN single point (6 atoms, 72 k-points): 6 s on 4 vCPUs (AMD EPYC).", "Our DFT code, r²SCAN DFPT Γ-point phonons, permittivity and Born charges with their ground state (6 atoms, 300 k-points, further k-points of its own for the field's response): 67 s on 16 vCPUs (AMD EPYC)."]}}